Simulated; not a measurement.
{"formula": "Rb2Pd4U6Se17", "space_group": "P4/mnc", "property": "Bader charges", "method": {"name": "r²SCAN+rVV10, with Bader's analysis of the density", "program": "our DFT code", "known_error": "In our tests on over 100 crystals, our DFT code's and VASP's mean charges of an element differed by 0.01 e in the median, and by about 0.3 e at most, in perchlorates, where our DFT code's match a calculation with all the electrons."}, "notes": ["Sites are numbered by element in the order of the structure's list, and are given only where an element's atoms differ by 0.05 e or more.", "A Bader charge is not an oxidation state: in a salt it's usually smaller, and in an alloy it also counts how the atoms share the space.", "Our own script averages the atoms' charges, and gives any maximum of the density on a bond between two like atoms of a non-metal or metalloid to those atoms.", "The values leave out spin–orbit coupling.", "The remaining notes are on the crystal's structure and ground state.", "A partly filled 5f shell has several states in r²SCAN, and a calculation can end in one that is up to 0.1 eV per atom above the lowest, with another gap and another ranking of the magnetic orders.", "The ground state's moments on uranium are the spins alone, without the orbital moments that spin–orbit coupling brings. The real moments on uranium, and their order, may be quite different, or they may vanish.", "r²SCAN puts the filled 5f levels of uranium too high and the empty ones too low, so the real gap may be much wider than r²SCAN's.", "The ground state's band edges weren't searched for again with spin–orbit coupling, so its gap with that may be too wide. The ground state's two gaps alone don't show whether spin–orbit coupling has inverted the bands.", "r²SCAN+rVV10 can choose the wrong magnetic order, or give one to a crystal that really has none."], "structure": {"cell": {"a": 10.686, "c": 13.38}, "sites": [["Rb", "4e", 0, 0, 0.2753], ["Pd", "8h", 0.1436, 0.4287, 0], ["U", "4d", 0, 0.5, 0.25], ["U", "8h", 0.1199, 0.7561, 0], ["Se", "2a", 0, 0, 0], ["Se", "16i", 0.0746, 0.7148, 0.3688], ["Se", "16i", 0.0906, 0.2764, 0.1346]], "relaxed_in": "r²SCAN+rVV10", "starting_structure": "a calculated one from the Materials Project"}, "values": {"mean_charges_e": {"Rb": 0.82, "Pd": 0.07, "U": 1.96, "Se": -0.81}, "charges_of_unlike_sites_e": {"U1": 2.01, "U2": 1.94, "Se1": -1.06, "Se2": -0.75, "Se3": -0.83}, "mean_basin_volumes_Å3": {"Rb": 27.1, "Pd": 20.0, "U": 19.8, "Se": 29.5}}, "ground_state": {"method": "r²SCAN+rVV10", "program": "our DFT code", "energy_above_hull_meV_per_atom": 0, "magnetic_order": "ferromagnetic"}, "run_times": {"this_property": ["Our DFT code, r²SCAN+rVV10 single point with Bader charges (58 atoms, 32 k-points, spin-polarised): 24 min on 16 vCPUs (Intel Xeon)."]}}